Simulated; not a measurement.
{"formula": "Fe3Ni2", "space_group": "Immm", "property": "Bader charges", "method": {"name": "r²SCAN, with Bader's analysis of the density", "program": "our DFT code", "known_error": "In our tests on over 100 crystals, our DFT code's and VASP's mean charges of an element differed by 0.01 e in the median, and by about 0.3 e at most, in perchlorates, where our DFT code's match a calculation with all the electrons."}, "notes": ["Sites are numbered by element in the order of the structure's list, and are given only where an element's atoms differ by 0.05 e or more.", "A Bader charge is not an oxidation state: in a salt it's usually smaller, and in an alloy it also counts how the atoms share the space.", "Our own script averages the atoms' charges, and gives any maximum of the density on a bond between two like atoms of a non-metal or metalloid to those atoms.", "Electrons between the atoms, as in an electride, count as an atom's unless the density has a maximum there.", "The remaining notes are on the crystal's structure and ground state.", "r²SCAN puts the magnetic metals Cr, Fe and Co too low in energy beside many of their compounds, so one that has been made can seem unstable, most of all where that element is among its competing phases.", "r²SCAN can give a metal moments that are too large, or that the real one lacks, and can choose the wrong order."], "caution": "The crystal's structure or ground state is in some doubt; see the notes after the results.", "structure": {"cell": {"a": 2.568, "b": 3.358, "c": 13.245}, "sites": [["Fe", "2a", 0, 0, 0], ["Fe", "4i", 0, 0, 0.1987], ["Ni", "4i", 0, 0, 0.4018]], "relaxed_in": "r²SCAN", "starting_structure": "a calculated one from the Alexandria database"}, "values": {"mean_charges_e": {"Fe": 0.24, "Ni": -0.36}, "charges_of_unlike_sites_e": {"Fe1": 0.35, "Fe2": 0.19}, "mean_basin_volumes_Å3": {"Fe": 11.1, "Ni": 11.9}}, "ground_state": {"method": "r²SCAN", "program": "our DFT code", "energy_above_hull_meV_per_atom": 37, "magnetic_order": "ferromagnetic"}, "notes_on_the_results": {"notes": ["The remaining notes are on the crystal's structure and ground state.", "Another structure of this formula, one from the Materials Project in space group P4/mmm, lies 18 meV per atom below the crystal."]}, "run_times": {"this_property": ["Our DFT code, r²SCAN single point with Bader charges (5 atoms, 1,620 k-points, spin-polarised): 73 s on 4 vCPUs (AMD EPYC)."]}}